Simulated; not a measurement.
{"formula": "LuPO4", "space_group": "I4_1/a", "property": "electric field gradients and quadrupole couplings", "method": {"name": "r²SCAN", "program": "dft", "known_error": "In our tests on 74 crystals, 83 quadrupole couplings of various elements lay typically 10% from the measured ones, and within 25% four times in five, though small ones can be far off."}, "notes": ["The gradients are for atoms at rest. Vzz is the tensor's principal value of largest size. A coupling is the size of eQVzz/h, for the isotope's tabulated quadrupole moment Q (Stone, IAEA, INDC(NDS)-0833, 2021).", "Spin–orbit coupling is left out, which can move the gradients at and beside Lu. In our tests it moved some heavy elements' by next to nothing, and Bi's in Bi₂Se₃ by over half.", "The remaining notes are on the crystal's structure and ground state.", "A real form can lie above another if it is made at high pressure or temperature. DFT can also misrank two forms, as r²SCAN puts rutile above anatase, and hcp Co above bcc.", "The gap in r²SCAN is typically 20 to 30% too narrow, by our tests."], "values": {"sites": {"Lu": {"Vzz_1e21_V_per_m2": -1.96, "asymmetry": 0.0, "isotope": "175Lu", "quadrupole_coupling_size_MHz": 165, "highest_NQR_line_MHz": 35.4}, "P": {"Vzz_1e21_V_per_m2": 1.65, "asymmetry": 0.0}, "O": {"Vzz_1e21_V_per_m2": 10.1, "asymmetry": 0.46, "Vzz_axis": "towards a neighbouring P", "isotope": "17O", "quadrupole_coupling_size_MHz": 6.27, "highest_NQR_line_MHz": 1.81}}}, "structure": {"origin_choice": 2, "cell": {"a": 4.763, "c": 11.003}, "sites": [["Lu", "4a", 0, 0.25, 0.125], ["P", "4b", 0, 0.25, 0.625], ["O", "16f", 0.1295, 0.0065, 0.6994]], "relaxed_in": "r²SCAN", "starting_structure": "a calculated one from the Materials Project"}, "ground_state": {"method": "r²SCAN", "program": "dft", "energy_above_hull_meV_per_atom": 78, "magnetic_order": "none"}, "notes_on_the_results": {"notes": ["By Löwdin's projections, O's p orbital along the axis of Vzz holds 1.53 electrons, and the two across it 1.77 each on average. These counts move charge from anions to cations, so they compare only between sites with like neighbours, and to about 0.03 electron. In our tests such counts followed large changes of a gradient, but not always those of about 10%.", "The remaining notes are on the crystal's structure and ground state.", "The crystal lies 78 meV per atom above another structure of this formula, a measured one (COD 9013507) in space group I4_1/amd."]}, "run_times": {"this_property": ["r²SCAN single point with electric field gradients (12 atoms, 288 k-points): 9 s on 4 vCPUs (AMD EPYC).", "r²SCAN single point (12 atoms, 288 k-points): 12 s on 4 vCPUs (AMD EPYC).", "Together these used 84 vCPU-seconds."]}}